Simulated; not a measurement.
{"series": "Monolayers with Cd on the site of a cation beside H as an adatom", "what_changes": "the host", "about": "These values are gathered from the members' own records, and the series may have further members that aren't given here. A pair of members is compared in the methods that have both. The methods disagree on it if two put it in opposite orders, each by more than any stated margin, and it's otherwise too close to tell if one is within that margin. Signs are counted likewise. A percentage is null where the mean size is within the margin. Agreement between methods doesn't show that they're right.", "quantities": [{"quantity": "the neutral defect's formation energy, with every element from its own phase, in eV", "methods_and_checks": ["Plane-wave DFT, of single defects or pairs in free-standing monolayers, in cells of 72 to 252 sites at Γ, with no spin–orbit coupling. Each charge's lowest shape and spin was searched for, and charged cells are corrected to a lone defect. HSE06, r²SCAN+rVV10 and rev-vdW-DF2 are relaxed on their own lattices. The screened hybrid, whose exact exchange follows the sheet's screening, is a single point on HSE06's structure. X_Y is X on a site of Y, v a vacancy, ad an adatom and i an interstitial. The levels missed their lab check, by about 15% of the gap against 12 that were measured on substrates, and ordered those no better than chance. HSE06's type of doping was right in 24 of 26 cases. No formation energy was checked against a measurement."], "members": [{"member": "Cd_B–H_ad in h-BN", "note": "The defect bends or strains the whole cell, so its energies depend on the cell's size, and a substrate would change them.", "HSE06": 6.34, "r²SCAN+rVV10": 6.31, "rev-vdW-DF2": 6.13}, {"member": "Cd_In–H_ad in InSe", "note": "At the charge 0 the same atoms were 0.4 eV lower as another defect, in HSE06, which isn't counted.", "HSE06": 0.89, "r²SCAN+rVV10": 1.0, "rev-vdW-DF2": 0.84}, {"member": "Cd_Sn–H_ad in SnS₂", "HSE06": 1.34, "r²SCAN+rVV10": 1.22, "rev-vdW-DF2": 1.13}], "agreement": {"margin": 0.1, "all methods": {"on_each_member's_sign": {"agree": 3, "disagree": 0}, "on_each_pair's_order": {"agree": 3, "disagree": 0}}, "r²SCAN+rVV10 against HSE06": {"on_each_member's_sign": {"agree": 3, "disagree": 0}, "on_each_pair's_order": {"agree": 3, "disagree": 0}, "mean_difference": -0.0133, "mean_absolute_difference_as_percent_of_the_mean_size": 3.0, "mean_absolute_difference_in_changes_between_members_as_percent_of_their_mean_size": 4.2}, "rev-vdW-DF2 against HSE06": {"on_each_member's_sign": {"agree": 3, "disagree": 0}, "on_each_pair's_order": {"agree": 3, "disagree": 0}, "mean_difference": -0.157, "mean_absolute_difference_as_percent_of_the_mean_size": 5.5, "mean_absolute_difference_in_changes_between_members_as_percent_of_their_mean_size": 2.9}}}, {"quantity": "the (+1/0) level, in eV above the middle of each method's own gap", "methods_and_checks": ["Plane-wave DFT, of single defects or pairs in free-standing monolayers, in cells of 72 to 252 sites at Γ, with no spin–orbit coupling. Each charge's lowest shape and spin was searched for, and charged cells are corrected to a lone defect. HSE06, r²SCAN+rVV10 and rev-vdW-DF2 are relaxed on their own lattices. The screened hybrid, whose exact exchange follows the sheet's screening, is a single point on HSE06's structure. X_Y is X on a site of Y, v a vacancy, ad an adatom and i an interstitial. The levels missed their lab check, by about 15% of the gap against 12 that were measured on substrates, and ordered those no better than chance. HSE06's type of doping was right in 24 of 26 cases. No formation energy was checked against a measurement."], "members": [{"member": "Cd_B–H_ad in h-BN", "note": "HSE06's gap is 5.67 eV.", "HSE06": -3.06, "screened hybrid": -2.88, "r²SCAN+rVV10": -3.01, "rev-vdW-DF2": -2.65}, {"member": "Cd_In–H_ad in InSe", "note": "HSE06's gap is 2.27 eV. At the charge 0 the same atoms were 0.4 eV lower as another defect, in HSE06, which isn't counted.", "HSE06": -1.07, "screened hybrid": -1.08, "r²SCAN+rVV10": -1.16, "rev-vdW-DF2": -0.93}, {"member": "Cd_Sn–H_ad in SnS₂", "note": "HSE06's gap is 2.52 eV. At the charge +1 the same atoms were 0.2 eV lower as another defect, in r²SCAN+rVV10's rough search, which isn't counted.", "HSE06": -0.29, "screened hybrid": -0.48, "r²SCAN+rVV10": -0.76, "rev-vdW-DF2": -0.58}], "agreement": {"margin": 0.1, "all methods": {"on_each_member's_sign": {"agree": 3, "disagree": 0}, "on_each_pair's_order": {"agree": 3, "disagree": 0}}, "screened hybrid against HSE06": {"on_each_member's_sign": {"agree": 3, "disagree": 0}, "on_each_pair's_order": {"agree": 3, "disagree": 0}, "mean_difference": -0.00667, "mean_absolute_difference_as_percent_of_the_mean_size": 8.6, "mean_absolute_difference_in_changes_between_members_as_percent_of_their_mean_size": 13.4}, "r²SCAN+rVV10 against HSE06": {"on_each_member's_sign": {"agree": 3, "disagree": 0}, "on_each_pair's_order": {"agree": 3, "disagree": 0}, "mean_difference": -0.17, "mean_absolute_difference_as_percent_of_the_mean_size": 13.8, "mean_absolute_difference_in_changes_between_members_as_percent_of_their_mean_size": 18.8}, "rev-vdW-DF2 against HSE06": {"on_each_member's_sign": {"agree": 3, "disagree": 0}, "on_each_pair's_order": {"agree": 3, "disagree": 0}, "mean_difference": 0.0867, "mean_absolute_difference_as_percent_of_the_mean_size": 19.0, "mean_absolute_difference_in_changes_between_members_as_percent_of_their_mean_size": 25.3}}}, {"quantity": "the (0/-1) level, in eV above the middle of each method's own gap", "methods_and_checks": ["Plane-wave DFT, of single defects or pairs in free-standing monolayers, in cells of 72 to 252 sites at Γ, with no spin–orbit coupling. Each charge's lowest shape and spin was searched for, and charged cells are corrected to a lone defect. HSE06, r²SCAN+rVV10 and rev-vdW-DF2 are relaxed on their own lattices. The screened hybrid, whose exact exchange follows the sheet's screening, is a single point on HSE06's structure. X_Y is X on a site of Y, v a vacancy, ad an adatom and i an interstitial. The levels missed their lab check, by about 15% of the gap against 12 that were measured on substrates, and ordered those no better than chance. HSE06's type of doping was right in 24 of 26 cases. No formation energy was checked against a measurement."], "members": [{"member": "Cd_B–H_ad in h-BN", "note": "HSE06's gap is 5.67 eV.", "HSE06": 0.5, "screened hybrid": 0.62, "r²SCAN+rVV10": 0.1, "rev-vdW-DF2": 0.32}, {"member": "Cd_In–H_ad in InSe", "note": "HSE06's gap is 2.27 eV. At the charge -1 the carrier is lower when spread over the cell in HSE06, where a higher state that holds it is counted. At the charge 0 the same atoms were 0.4 eV lower as another defect, in HSE06, which isn't counted. At the charge -1 the same atoms were 0.3 eV lower as another defect, in r²SCAN+rVV10's rough search, which isn't counted.", "HSE06": 1.56, "screened hybrid": 1.55, "r²SCAN+rVV10": 1.42}, {"member": "Cd_Sn–H_ad in SnS₂", "note": "HSE06's gap is 2.52 eV.", "HSE06": -0.21, "screened hybrid": -0.2, "r²SCAN+rVV10": -0.06, "rev-vdW-DF2": 0.08}], "agreement": {"margin": 0.1, "all methods": {"on_each_member's_sign": {"agree": 1, "disagree": 0, "too_close_to_tell": 2}, "on_each_pair's_order": {"agree": 3, "disagree": 0}}, "screened hybrid against HSE06": {"on_each_member's_sign": {"agree": 3, "disagree": 0}, "on_each_pair's_order": {"agree": 3, "disagree": 0}, "mean_difference": 0.04, "mean_absolute_difference_as_percent_of_the_mean_size": 6.2, "mean_absolute_difference_in_changes_between_members_as_percent_of_their_mean_size": 7.3}, "r²SCAN+rVV10 against HSE06": {"on_each_member's_sign": {"agree": 1, "disagree": 0, "too_close_to_tell": 2}, "on_each_pair's_order": {"agree": 3, "disagree": 0}, "mean_difference": -0.13, "mean_absolute_difference_as_percent_of_the_mean_size": 30.4, "mean_absolute_difference_in_changes_between_members_as_percent_of_their_mean_size": 31.1}, "rev-vdW-DF2 against HSE06": {"on_each_member's_sign": {"agree": 1, "disagree": 0, "too_close_to_tell": 1}, "on_each_pair's_order": {"agree": 1, "disagree": 0}, "mean_difference": 0.055, "mean_absolute_difference_as_percent_of_the_mean_size": 66.2, "mean_absolute_difference_in_changes_between_members_as_percent_of_their_mean_size": 66.2}}}]}